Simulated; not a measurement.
{"title": "C₂H₂(g) → C₂H₂*, at two neighbouring rebonded atoms at a step's foot (bare Si and bare Si) on Si(001)-2×1 with rebonded SB steps", "sort": "addition to dangling bonds", "process": "epitaxy on Si from the vapour, or its doping, pretreatment or contamination", "equation": "C₂H₂(g) → C₂H₂*", "surface": "Si(001)-2×1 with rebonded SB steps: a strip of the top layer, three dimers long, that repeats every eight surface spacings. The steps cross its dimer rows, and the lower terrace's first atoms are bonded to their edges. It is clean. The site is two neighbouring rebonded atoms at a step's foot (Si and Si), which are bare. In the equation, * marks a group on the surface.", "molecules": ["acetylene"], "series": [{"series": "addition to dangling bonds, as the face changes (reaction: C₂H₂(g) → C₂H₂*; crystal: Si; cover of the other sites: none)", "what_changes": "the face", "here": "(001)-2×1 with rebonded SB steps, at two neighbouring rebonded atoms at a step's foot (bare Si and bare Si)"}, {"series": "addition to dangling bonds, as the reaction changes (crystal: Si; face: (001)-2×1 with rebonded SB steps; cover of the other sites: none; at two neighbouring rebonded atoms at a step's foot (bare Si and bare Si))", "what_changes": "the reaction", "here": "C₂H₂(g) → C₂H₂*"}, {"series": "addition to dangling bonds, as the cover of the other sites changes (reaction: C₂H₂(g) → C₂H₂*; crystal: Si; face: (001)-2×1 with rebonded SB steps; at two neighbouring rebonded atoms at a step's foot (bare Si and bare Si))", "what_changes": "the cover of the other sites", "here": "none"}, {"series": "addition to dangling bonds, as the site changes (reaction: C₂H₂(g) → C₂H₂*; crystal: Si; face: (001)-2×1 with rebonded SB steps; cover of the other sites: none)", "what_changes": "the site", "here": "at two neighbouring rebonded atoms at a step's foot (bare Si and bare Si)"}], "method": {"slab": "The slab has 7 atomic layers, and was built at the bulk's r²SCAN+rVV10 lattice constants. Its lowest two layers are held, as is the underside's ending of H. The top's reconstruction and cover were chosen, and weren't tested against others. For this record DFT relaxed all but the 128 held atoms of the slab's 268 (Si₂₀₄H₆₄), in a periodic cell of 15.37 by 30.75 Å at 90° (4.73 nm²) that is 22.5 Å high.", "dft": "Plane-wave PAW DFT in our DFT code, with a cutoff of 510 eV (around which the plane waves fade out), the single k-point (0.25, 0.25), Gaussian smearing of 0.02 eV and a dipole correction. Each gas is one molecule in a box, at the same cutoff. Structures were converged on r²SCAN+rVV10's own forces, to 0.03 eV/Å unless a doubt says otherwise, by our optimiser, in which a learned potential only chooses the next point. Each energy is then a single point with a search for lower electronic states, magnetic ones included. The values in HSE06-D3(BJ), rev-vdW-DF2 and RPBE are such single points on r²SCAN+rVV10's structures, and not those methods' own minima or saddles. RPBE has no dispersion term, so can put a state that dispersion binds, as it does a large adsorbed molecule, far too high.", "search": "Paths were searched with the potential PET-MAD (PET-MAD-S 1.6, learned from r²SCAN without spin), with D3(BJ) added. From 1 choice of reacting atoms it relaxed 96 poses with the bonds half made, tried to climb from 3 of them to saddles, and drove the bonds from 26 other starts, and found 8 paths, repeats included. 2 of the lowest paths were then tried in DFT. The record gives one that runs downhill from the gas if there is one, and otherwise the lowest, preferring those without side reactions. Each saddle has a negative curvature in DFT, and was followed down on both sides. A lower path, or another reaction altogether, may exist. Any barrier between the gas and the path's start wasn't searched for in DFT.", "zero_point_terms": "They are harmonic, from the vibrations of 11 atoms at and around the reacting bonds, with all the others held. Each is for r²SCAN+rVV10's own states, and needn't suit a method whose value is between others.", "warnings": "The optimiser's points go through the program's interface for dynamics, which can warn of a trajectory's energy whenever the search jumps to an unrelated structure. A real change of electronic state at a given structure shows against its single point, and is then listed as a doubt."}, "known_errors": ["This sort of step missed our check against measurements. Against the measured activation energy of acetylene's sticking on Si(001), with zero-point terms added and the lowest of our mechanisms, r²SCAN+rVV10 was 0.50 eV too low (311% of its size). On the same structures the error was 0.48 eV (302%) in HSE06-D3(BJ), 0.41 eV (255%) in rev-vdW-DF2, 0.01 eV (6%) in RPBE. An apparent activation energy of sticking is only a rough measure of the saddle's energy from the gas.", "In 94 random steps of this kind, a second search with two to four times the tries found a path more than 0.1 eV lower, or one with no barrier, in 6, where barriers averaged 1.0 eV. Six slower ones hadn't ended, and neither search can find a mechanism that wasn't among its routes.", "On our structures, mostly of non-metals, VASP's single points repeated 133 of r²SCAN+rVV10's barriers to 0.008 eV on average (1% of their mean size), and 159 reaction energies to 0.012 eV (1%). A finer k-mesh moved such values by under 0.01 eV on average (under 1%), and by 0.17 eV at most.", "Energies are electronic ones, extrapolated to no smearing, with no zero-point, thermal or entropy terms and no spin–orbit coupling. They hold for this slab and coverage, and the slab's size wasn't varied for this case."], "doubts": ["Some of these results are doubtful; see the notes after them."], "reacting_bonds": {"site_and_mechanism": "one C atom bonds to each site", "bonds_to_form": ["C269–Si23", "C270–Si24"]}, "outcome": "One saddle was found on the path.", "values": [{"quantity": "barrier", "definition": "The energy of the saddle less that of the path's start.", "eV": null, "withheld_because": ["In the path's start the gas has already added across two atoms of the surface, so the path from there only rearranges that product."]}, {"quantity": "saddle's energy from the gas", "definition": "The energy of the saddle less that of the reactants apart. It's negative where the saddle lies below the gas's level.", "eV": null, "withheld_because": ["In the path's start the gas has already added across two atoms of the surface, so the path from there only rearranges that product."]}, {"quantity": "reverse barrier", "definition": "The energy of the saddle less that of the path's end.", "eV": null, "withheld_because": ["In the path's start the gas has already added across two atoms of the surface, so the path from there only rearranges that product."]}, {"quantity": "adsorption energy, with the surface already a radical", "definition": "The energy of the path's start less that of the reactants apart. In that state the surface already has unpaired spins, so the gas isn't merely adsorbed. Only places near the reacting sites were searched.", "eV": null, "withheld_because": ["In the path's start the gas has already added across two atoms of the surface, so the path from there only rearranges that product."]}, {"quantity": "reaction energy", "definition": "The energy of the path's end less that of the reactants apart. It's negative where the step releases energy. The product is the minimum in which this path ends, and may not be the lowest.", "eV": {"r²SCAN+rVV10": -3.31, "HSE06-D3(BJ)": -3.29, "rev-vdW-DF2": -2.98, "RPBE": -2.55}, "agreement": "The slab's 3 methods with dispersion agree on the sign, and span 0.33 eV, or 10% of r²SCAN+rVV10's value. RPBE, without dispersion, has the same sign as r²SCAN+rVV10.", "zero_point_term_to_add_eV": {"r²SCAN+rVV10": 0.15}}], "notes": ["Where two minima follow each other on the path, the saddle between them wasn't located. They can differ in conformation or in bonding.", "The first search's path had its top at -0.80 eV from the reactants apart in r²SCAN+rVV10, and a saddle at which none of the step's bonds was clearly changing. So the search was repeated from another seed. That gave a path whose saddles and end reach -0.75 eV, and whose last energy, with any further reactions, is -3.31 eV. It was less sound or not clearly better, so this record gives the first. The first's last energy is -3.31 eV.", "No rate is given, since the barrier or the vibrations that were calculated don't support one.", "HSE06-D3(BJ)'s values are less sure, since the program warned of the surface before the step, the path's start, the saddle and the path's end (dispersion reference change).", "In rev-vdW-DF2 the atoms' moments differ much from r²SCAN+rVV10's in the path's start and the path's end.", "In RPBE the atoms' moments differ much from r²SCAN+rVV10's in the path's start and the path's end."], "states": {"about": "All of these are r²SCAN+rVV10's, unless a key names another method. An atom's number is its place in the cell, and a bonded neighbour is any atom within about 1.3 times the sum of the covalent radii, which at a saddle can be a mere contact. Energies count from the surface before the step, with any arriving gas far away. An imaginary wavenumber is from DFT's curvature along a direction that the optimiser's model gave, so its size is a lower limit. Stiff vibrations are the harmonic ones above 1300 cm⁻¹, of the atoms around the reacting bonds alone. Bader's charges are left out where their basins were doubtful, and on a slab with covalent bonds between like atoms, where their signs can mislead. Löwdin's are on another scale, and are too positive by the electrons that their orbitals miss, as their mean shows. Atoms' moments are Hirshfeld's. A slab's gap and edges are those of the whole thin slab at its k-points, surface states and underside included, so they aren't the material's own. Those points omit Γ, so they can overstate even the slab's gap, and serve only to compare states. Where a molecule has no bound empty level, its LUMO is a state of its box. The dipole is the whole cell's, and is positive where its positive end is on top.", "in_order": [{"state": "the surface before the step", "is": "a minimum", "bonded_neighbours_Å": {"Si23": "Si54 2.35, Si55 2.35, Si27 2.47", "Si24": "Si55 2.41, Si56 2.42, Si28 2.52"}, "loewdin_charges_e": {"Si23": 0.2, "Si24": -0.1, "mean of all atoms": 0.04}, "gap_eV": {"r²SCAN+rVV10": 0.39, "HSE06-D3(BJ)": 0.66}, "band_edges_from_the_vacuum_eV": {"r²SCAN+rVV10": {"highest_filled": -5.05, "lowest_empty": -4.66}, "HSE06-D3(BJ)": {"highest_filled": -5.15, "lowest_empty": -4.49}}, "dipole_e_Å": -0.39}, {"state": "the arriving gas", "is": "a molecule of C₂H₂", "stiff_vibrations_per_cm": [2062, 3416, 3518], "bonded_neighbours_Å": {"C269": "H272 1.06, C270 1.20", "C270": "H271 1.06, C269 1.20"}, "loewdin_charges_e": {"C269": -0.16, "C270": -0.16, "mean of all atoms": 0.05}, "homo_lumo_gap_eV": {"r²SCAN+rVV10": 7.35, "HSE06-D3(BJ)": 7.76}}, {"state": "the path's start", "is": "a minimum", "energy_eV": -3.11, "lengths_Å": {"C269–Si23": 2.89, "C270–Si24": 5.2}, "stiff_vibrations_per_cm": [1450, 3079, 3107], "bonded_neighbours_Å": {"Si23": "C270 1.92, Si54 2.35, Si55 2.47, Si27 2.52", "Si24": "Si55 2.41, Si56 2.42, Si28 2.50", "C269": "H272 1.09, C270 1.36, Si22 1.91", "C270": "H271 1.09, C269 1.36, Si23 1.92"}, "loewdin_charges_e": {"Si23": 0.32, "Si24": -0.03, "C269": -0.35, "C270": -0.34, "mean of all atoms": 0.04}, "moments_muB": {"cell": 0.0, "Si21": 0.37, "Si24": -0.34, "Si3": -0.11}, "gap_eV": {"r²SCAN+rVV10": 0.26, "HSE06-D3(BJ)": 0.47}, "dipole_e_Å": -0.13, "other_bonds_since_the_reactants": "Si22–C269 and Si23–C270 formed"}, {"state": "intermediate 1", "is": "a minimum", "energy_eV": -0.81, "lengths_Å": {"C269–Si23": 2.03, "C270–Si24": 3.52}, "other_bonds_since_the_reactants": "Si23–C270 formed"}, {"state": "the saddle", "is": "a saddle", "energy_eV": -0.8, "lengths_Å": {"C269–Si23": 2.04, "C270–Si24": 3.66}, "imaginary_wavenumber_per_cm": 38, "stiff_vibrations_per_cm": [1831, 3107, 3332], "bonded_neighbours_Å": {"Si23": "C269 2.04, Si55 2.40, Si54 2.41, Si27 2.51", "Si24": "Si55 2.41, Si56 2.43, Si28 2.52", "C269": "H272 1.09, C270 1.24, Si23 2.04", "C270": "H271 1.07, C269 1.24"}, "loewdin_charges_e": {"Si23": 0.34, "Si24": -0.18, "C269": -0.22, "C270": -0.03, "mean of all atoms": 0.04}, "gap_eV": {"r²SCAN+rVV10": 0.39, "HSE06-D3(BJ)": 0.66}, "dipole_e_Å": -0.1}, {"state": "the path's end", "is": "a minimum", "energy_eV": -3.31, "lengths_Å": {"C269–Si23": 1.92, "C270–Si24": 1.91}, "stiff_vibrations_per_cm": [1463, 3080, 3109], "bonded_neighbours_Å": {"Si23": "C269 1.92, Si55 2.36, Si54 2.47, Si27 2.51", "Si24": "C270 1.91, Si55 2.34, Si56 2.46, Si28 2.47", "C269": "H272 1.09, C270 1.35, Si23 1.92", "C270": "H271 1.09, C269 1.35, Si24 1.91"}, "loewdin_charges_e": {"Si23": 0.32, "Si24": 0.34, "C269": -0.34, "C270": -0.35, "mean of all atoms": 0.04}, "moments_muB": {"cell": 0.0, "Si21": 0.39, "Si22": -0.31, "Si1": -0.18}, "gap_eV": {"r²SCAN+rVV10": 0.36, "HSE06-D3(BJ)": 0.59}, "dipole_e_Å": -0.11}]}, "structures": {"about": "Positions in Å of the reacting groups and the atoms that hold them, with the vacuum along +z. The slab is periodic in its plane, so two bonded atoms may be printed a cell apart. The minima and saddles are r²SCAN+rVV10's.", "the path's start": "Si22 4.07 10.53 13.70; Si23 7.46 10.59 13.71; Si24 11.46 10.45 13.98; Si27 7.71 13.09 13.58; Si28 11.46 12.93 13.62; Si54 5.78 9.87 12.23; Si55 9.55 9.80 12.66; Si56 13.34 9.78 12.62; C269 5.07 10.11 15.27; C270 6.43 10.13 15.27; H271 6.93 9.99 16.23; H272 4.57 9.96 16.23", "the saddle": "Si22 3.85 10.43 13.98; Si23 7.67 10.64 13.53; Si24 11.48 10.42 14.01; Si27 7.75 13.15 13.56; Si28 11.48 12.91 13.61; Si54 5.65 9.83 12.49; Si55 9.69 9.82 12.51; Si56 13.34 9.81 12.57; C269 7.24 9.99 15.42; C270 8.36 9.51 15.67; H271 9.38 9.20 15.77; H272 6.21 10.15 15.72", "the path's end": "Si22 3.87 10.44 13.98; Si23 7.91 10.57 13.71; Si24 11.25 10.53 13.70; Si27 7.77 13.07 13.57; Si28 11.45 12.99 13.58; Si54 5.80 9.82 12.67; Si55 9.59 9.85 12.21; Si56 13.34 9.79 12.64; C269 8.91 10.07 15.26; C270 10.27 10.06 15.27; H271 10.77 9.86 16.21; H272 8.40 9.88 16.20"}, "notes_on_the_results": {"doubts": ["Each slab's structure was made without spin, and wasn't made again where a single point found a lower state, to keep the steps buckled. ", "Intermediate 1 lies 2.31 eV above the path's start. No path up to it was converged, so a higher saddle may lie there.", "In the path's start the surface's own atoms have moments of 1.6 μB in all, where they had almost none. So an electron has already passed, or a bond has opened, and any value that counts from that state isn't from the unreacted gas.", "Another proposed path, which might be lower, came to nothing in DFT. It reacted in another way first.", "One of the potential's lowest adsorbed complexes reacted as DFT relaxed it, by this step or another, so there may be a way with no barrier, or a deeper well before the saddle.", "At the saddle none of the step's own bonds is clearly forming or breaking: each is either well beyond a bond's length or little changed by the unstable mode, in which H271 moves most. So it's either a very loose saddle or that of another motion on the way, such as a group's turning. Values that rest on it are this path's, and a better path may lie lower.", "The single point of the path's start has a force of 0.38 eV/Å, where the run that made its structure had 0.01. That run had no spin, and the single point has moments.", "The single point of the path's end has a force of 0.30 eV/Å, where the run that made its structure had 0.01. That run had no spin, and the single point has moments."]}, "run_times": ["relaxations with the learned potential PET-MAD and D3(BJ) (268 atoms): 100 s on 8 vCPUs (AMD EPYC).", "r²SCAN+rVV10 relaxation in our DFT code, with the learned potential PET-MAD choosing the steps, 9 runs (268 to 272 atoms): 182 to 1,069 s each on 16 vCPUs (AMD EPYC, Intel Xeon).", "a run of our DFT code that needed more memory, 22 runs (268 to 272 atoms): 148 to 1,485 s each on 16 vCPUs (AMD EPYC, Intel Xeon).", "r²SCAN+rVV10 single point in our DFT code, with a search for lower electronic states, 19 runs (268 to 272 atoms): 378 to 7,524 s each on 32 vCPUs (AMD EPYC, Intel Xeon).", "search for the step's paths with the learned potential PET-MAD and D3(BJ), 2 runs (272 atoms): 10,270 to 10,676 s each on 16 vCPUs (AMD EPYC).", "r²SCAN+rVV10 relaxation of a molecule in our DFT code, with the learned potential PET-MAD choosing the steps (4 atoms): 30 s on 8 vCPUs (AMD EPYC).", "r²SCAN+rVV10 single point of a molecule in our DFT code, with a search for lower electronic states (4 atoms): 27 s on 8 vCPUs (AMD EPYC).", "r²SCAN+rVV10 search for saddles and their ends in our DFT code, with the learned potential PET-MAD choosing the steps, 2 runs (272 atoms): 11,038 to 24,896 s each on 16 vCPUs (AMD EPYC).", "rev-vdW-DF2 single point of a molecule in our DFT code, with a search for lower electronic states (4 atoms): 10 s on 8 vCPUs (AMD EPYC).", "RPBE single point of a molecule in our DFT code, with a search for lower electronic states (4 atoms): 5 s on 8 vCPUs (AMD EPYC).", "HSE06-D3(BJ) single point of a molecule in our DFT code, with a search for lower electronic states (4 atoms): 11 s on 8 vCPUs (AMD EPYC).", "rev-vdW-DF2 single point in our DFT code, with a search for lower electronic states (268 atoms): 274 s on 16 vCPUs (Intel Xeon).", "RPBE single point in our DFT code, with a search for lower electronic states, 2 runs (268 to 272 atoms): 377 to 1,339 s each on 16 vCPUs (AMD EPYC, Intel Xeon).", "HSE06-D3(BJ) single point in our DFT code, with a search for lower electronic states (268 atoms): 93 s on one H200.", "rev-vdW-DF2 single points on 3 structures in our DFT code, with a search for lower electronic states (272 atoms): 1,324 s on 32 vCPUs (Intel Xeon).", "RPBE single points on 3 structures in our DFT code, with a search for lower electronic states (272 atoms): 1,359 s on 16 vCPUs (AMD EPYC).", "HSE06-D3(BJ) single points on 3 structures in our DFT code, with a search for lower electronic states (272 atoms): 9,825 s on 32 vCPUs (Intel Xeon).", "r²SCAN+rVV10 force constants by finite differences in our DFT code, 9 runs (268 to 272 atoms): 1,683 to 7,675 s each on 16 vCPUs (AMD EPYC, Intel Xeon).", "r²SCAN+rVV10 force constants by finite differences in our DFT code (4 atoms): 42 s on 8 vCPUs (AMD EPYC).", "rev-vdW-DF2 single points on 4 structures in our DFT code, with a search for lower electronic states (272 atoms): 2,696 s on 32 vCPUs (Intel Xeon).", "RPBE single points on 4 structures in our DFT code, with a search for lower electronic states (272 atoms): 3,181 s on 16 vCPUs (AMD EPYC).", "HSE06-D3(BJ) single points on 4 structures in our DFT code, with a search for lower electronic states (272 atoms): 328 s on one H100.", "rev-vdW-DF2 single point in our DFT code, with a search for lower electronic states (272 atoms): 218 s on 32 vCPUs (AMD EPYC).", "HSE06-D3(BJ) single point in our DFT code, with a search for lower electronic states (272 atoms): 68 s on one H100."]}